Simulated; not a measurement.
{"formula": "Sr2RhIr", "space_group": "Amm2", "property": "relaxed structure and formation energy", "method": {"name": "r²SCAN", "program": "dft", "known_error": "On alloys and other crystals with few anions or none in our tests, it missed measured formation enthalpies by 0.05 eV per atom and volumes by 1.5% on average. Its competing phases and elements may have used any of our builds. Put on one zero, their energies agreed within 0.13 meV per atom in nine of ten, but about one magnetic run in fifty ended in another state."}, "notes": ["A learned potential took the relaxation's first steps, and DFT finished it. No distortion of lower symmetry was looked for, except any that an order of spins or orbitals brings, so the crystal may be unstable against one.", "The values with spin–orbit coupling rest on a further run, with no atom moved. All the others leave it out.", "The hull is built from a list of measured and predicted phases of these elements, in the same method. Most of those were relaxed by a learned potential and then loosely by DFT, which in a few left the potential's cell as it was.", "In our tests the cohesive energies of 22 transition metals missed by 0.4 eV per atom on average, and a compound carries its elements' errors in proportion.", "The states at the Fermi level are averaged over about 0.1 eV.", "A label such as Sr1 counts that element's sites, in the structure's order.", "The formation energy is relative to fcc Sr (ferromagnetic in r²SCAN, unlike the real metal; the moments lower that metal by about 8 meV per Sr atom), fcc Rh and fcc Ir.", "Our list of phases has no other structure of this formula, so none was compared."], "structure": {"cell": {"a": 4.521, "b": 4.759, "c": 10.303}, "sites": [["Sr", "2a", 0, 0, 0], ["Sr", "2b", 0.5, 0, 0.2919], ["Rh", "2a", 0, 0, 0.6829], ["Ir", "2b", 0.5, 0, 0.6055]], "relaxed_in": "r²SCAN", "before_relaxation": {"source": "a calculated one from the Alexandria database", "space_group": "Amm2", "cell": {"a": 4.555, "b": 4.752, "c": 10.43}, "sites": [["Sr", "2a", 0, 0, 0], ["Sr", "2b", 0.5, 0, 0.2908], ["Rh", "2a", 0, 0, 0.6844], ["Ir", "2b", 0.5, 0, 0.6034]]}}, "values": {"formation_energy_eV_per_atom": -0.273, "energy_above_hull_meV_per_atom": 28, "cohesive_energy_eV_per_atom": 4.31, "band_gap_eV": 0.0, "states_at_fermi_level_per_eV_per_atom": 0.48, "unenhanced_sommerfeld_coefficient_mJ_per_K2_per_mol_of_atoms": 1.13, "density_g_per_cm3": 7.05, "volume_Å3_per_atom": 27.71, "magnetic_order": "none", "formation_energy_with_spin_orbit_eV_per_atom": -0.264, "band_gap_with_spin_orbit_eV": 0.0, "states_at_fermi_level_with_spin_orbit_per_eV_per_atom": 0.49, "dimensions_of_bonding": 3, "is_polar": true, "nearest_neighbours_Å": {"Rh–Ir": 2.4, "Sr–Rh": 3.04, "Sr–Ir": 3.06}, "neighbours": {"Sr1": "3 Rh (2 at 3.04 and 1 at 3.27 Å), 4 Ir at 3.46 Å and 6 Sr (2 at 3.76 and 4 at 3.92 Å)", "Sr2": "3 Ir (2 at 3.06 and 1 at 3.23 Å), 4 Rh at 3.47 Å and 6 Sr (2 at 3.76 and 4 at 3.92 Å)", "Rh": "2 Ir at 2.40 Å (141° apart) and 7 Sr (2 at 3.04, 1 at 3.27 and 4 at 3.47 Å)", "Ir": "2 Rh at 2.40 Å (141° apart) and 7 Sr (2 at 3.06, 1 at 3.23 and 4 at 3.46 Å)"}, "lowest_mixture_of_other_formulas": [{"formula": "SrIr", "space_group": "P6_3/mmc", "share_of_atoms": 0.5, "formation_energy_eV_per_atom": -0.361, "structure_is_by_analogy": true}, {"formula": "SrRh2", "space_group": "Fd-3m", "share_of_atoms": 0.281, "formation_energy_eV_per_atom": -0.278, "structure_is_from": "the Materials Project"}, {"formula": "Sr5Rh2", "space_group": "C2/c", "share_of_atoms": 0.219, "formation_energy_eV_per_atom": -0.195, "structure_is_from": "Alexandria"}], "energy_above_that_mixture_meV_per_atom": 28}, "notes_on_the_results": {"notes": ["No lower state came from starting with parallel or opposed spins."]}, "run_times": {"relaxation_and_ground_state": ["The learned potential PET-MAD, first guess at the structure, which DFT may not use (4 atoms): 16 s on 4 vCPUs (AMD EPYC).", "r²SCAN single point, 9 runs: from 7 s (4 atoms, 288 k-points, light settings) to 30 s (8 atoms, 144 k-points, spin-polarised, light settings) on 4 vCPUs (AMD EPYC), summing to 2.8 min.", "r²SCAN relaxation (4 atoms, 320 k-points, 6 steps): 18 s on 4 vCPUs (AMD EPYC).", "r²SCAN relaxation (4 atoms, 2,000 k-points, 6 steps): 23 s on 16 vCPUs (AMD EPYC).", "r²SCAN single point with band energies (4 atoms, 420 k-points, bands at 335 k-points): 17 s on 4 vCPUs (AMD EPYC).", "r²SCAN single point with density of states (4 atoms, 1,296 k-points): 31 s on 4 vCPUs (AMD EPYC).", "r²SCAN+SOC single point with density of states (4 atoms, 1,296 k-points): 30 s on 16 vCPUs (AMD EPYC).", "Together these used 31 vCPU-minutes."]}}